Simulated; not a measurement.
{"what": "Modifying a surface, as before an etch: added Cl, on bare Ru(10-10)", "coverage": "16 Cl atoms in the cell, which is 17.4 per nm², or 2 for each (1×1) cell of the unreconstructed face", "series": "The coverage changes, through 1, 2, 4, 6, 8, 12 and 16 in the cell.", "method": "Plane-wave PAW DFT in our DFT code, with a smooth cutoff centred on 570 eV, a shifted 3×4 mesh, a dipole correction, and Gaussian smearing of 0.2 eV, extrapolated to zero. Slabs and gases were relaxed in r²SCAN+rVV10. RPBE and rev-vdW-DF2 are single points on the r²SCAN+rVV10 structures and lattice, and of those only rev-vdW-DF2 has dispersion. The cell keeps the untreated lattice, so a modified layer can be strained. Energies have no zero-point, thermal or spin–orbit terms, and none is a barrier. Each slab's energy had a search for lower electronic states, spin-polarised ones included. Each gas is the lowest of a few shapes, in each functional's own lowest spin, which needn't be the measured ground state.", "starting_surface": "Ru₆₄, over 91.7 Å². The slab was cut from the bulk crystal, with 8 atomic layers. The lowest 2 are held at the bulk's places.", "search": "Basin hopping with short anneals, on the learned potentials PET-MAD-XS and PET-MAD-S (1.6), which have no spin, tried 21,697 structures, with the added atoms on the surface, in its bonds and beneath it. From the lowest, 200 more were tried on another learned potential. The lowest structures with other added elements were also tried here, first on a learned potential. The surface's own atoms could move, but none was added or lost. A structure didn't count if a molecule had come off, if two like added atoms had bonded, if one lay among the held atoms, or if it stood over 6 Å above the starting top. As that limit had refused lower structures here, a last search of 6,406 more, and then on the other potential, allowed 9 Å. DFT calculated 21 of them and relaxed 11, with PET-MAD-S choosing the optimiser's steps. 6 others went uncalculated, for want of time. The lowest in this cell needn't be the real surface's form, nor one that it can reach.", "known_errors": "This kind's check against measurements passed for structures, and missed for energies and levels. In r²SCAN+rVV10, 25 bond lengths of adatoms on metals, Si and Ge were off by a mean 1.3% (0.03 Å), and the commonest site was right in all 30 layers, though for I on Ni(100) the lowest structure was a rebuilt one, and not the measured overlayer. It overbound H, O, Cl and I on metals by a mean 12% of the bond to the free atom (0.41 eV in 14 cases, against a mark of 8%), and by 28% in the four with a halogen. On those 14, rev-vdW-DF2 erred by 12% and RPBE by 5%. They take the lowest calculated coverage, which can be below the measured one. In r²SCAN+rVV10, eight changes of a work function, ionisation energy or electron affinity were off by a mean 38% (0.51 eV, against a mark of 25%), and 11 of 12 measured signs were right. The largest error was 87% (2.6 eV), for O on diamond, where the search found a rebuilt layer that the real surface needn't have. Against nine measured enthalpies of reactions among main-group gases, the bare electronic energies were off by a mean 2% (0.16 eV) in r²SCAN+rVV10, 8% in RPBE, 5% in rev-vdW-DF2 and 2% in HSE06. Against four of tungsten's fluorides, which also lack spin–orbit coupling, r²SCAN+rVV10 overbound by a mean 7% (0.9 eV). Removal energies haven't been checked against measurements, and aren't etch rates. They can jump by several eV between coverages, with how well the hole heals. Of about 1,600 whose remaining atoms another calculation also reached, a fifth were over 10% lower with the rest in its lowest known form. RPBE's removal energies can be far below the others'. In one test each on Si, TiN and HfO₂, relaxing the slabs in RPBE at its own volume raised them by 1, 5 and 19% (up to 0.65 eV), which closed under a fifth of that difference. A second search, twice as hard and from another seed, ended over 0.05 eV a cell above or below the first in 3 of 78 plain overlayers, and in 33 of 76 rebuilt layers. Those 33 differed by a median 3% of the mean reaction energy (0.04 eV), and four by over 10%. On the same structures and one k-point, VASP differed from our DFT code by a mean 0.7% in both 173 reaction energies (0.01 eV) and 100 removal energies (0.03 eV). Lower structures can still have been missed. A rebuilt layer's shift of levels depends on the structure that its search ended in, which all the methods share. In 76 such layers a second search moved it by a mean 22% (0.24 eV) in r²SCAN+rVV10, and by up to 2 eV, with a change of sign. It moved 78 plain overlayers' shifts by a mean 4%, and seven of those by 0.05 to 0.5 eV.", "doubts": ["Some of these results are doubtful; see the notes after them."], "lowest_structure_in_r²SCAN+rVV10": "Back bonds broken in the cell: 15. Added atoms that lie beneath a neighbour: 3. Atoms other than H, N, O, S and halogens that lie over 1.2 Å from the starting places that they best match: 2 Ru (up to 7.4 Å; 2 lifted by over 1.5 Å, and at most 6.0).", "reaction_energies_eV (negative is downhill)": [{"reaction": "1/2 Cl₂(g) → Cl(surface)", "mean_from_the_starting_surface": {"r²SCAN+rVV10": -1.66, "RPBE": -1.07, "rev-vdW-DF2": -1.47}, "methods_on_its_sign": "they agree", "mean_from_12_to_16_in_the_cell": {"r²SCAN+rVV10": -0.86, "RPBE": -0.47, "rev-vdW-DF2": -0.76}}, {"reaction": "Cl(g) → Cl(surface)", "mean_from_the_starting_surface": {"r²SCAN+rVV10": -2.97, "RPBE": -2.36, "rev-vdW-DF2": -2.88}, "methods_on_its_sign": "they agree"}, {"reaction": "HCl(g) → Cl(surface) + 1/2 H₂(g)", "mean_from_the_starting_surface": {"r²SCAN+rVV10": -0.7, "RPBE": -0.16, "rev-vdW-DF2": -0.61}, "methods_on_its_sign": "they agree"}], "taking_off_an_atom": {"about": "The energy to take one atom of the surface into the gas, alone or with ligands from within 5 Å. PET-MAD-S ranked up to 12 unlike atoms that have enough within that reach, mostly with only their own and the nearest others, and DFT relaxed what the easiest of those left behind. That had no further search, so each value is an upper bound on its reaction's energy in this cell. A lone atom was taken from a modified site. Bonds and moves are net changes, since a like atom can drop into the hole. Only these products were tried.", "from_this_surface": [{"leaves_as": "RuCl₃(g)", "its_unpaired_electrons_in_r²SCAN+rVV10": 3, "energy_eV": {"r²SCAN+rVV10": 2.54, "RPBE": 1.56, "rev-vdW-DF2": 2.71}, "methods_on_the_sign": "they agree", "bonds_cut": {"Ru–Cl": 3}, "its_ligands": "It had 3 of its 3 ligands already.", "atoms_tried": 2, "largest_move_of_the_rest_Å": 0.21, "doubts": ["Some of these results are doubtful; see the notes after them."], "notes_on_the_results": {"doubts": ["It's magnetic in r²SCAN+rVV10 (11.8 μB over all atoms) but hardly or not at all in RPBE, so that may be r²SCAN's known excess of magnetism.", "In r²SCAN+rVV10 the program warned of: unconfirmed state.", "In RPBE the program warned of: unconfirmed state.", "In rev-vdW-DF2 the program warned of: unconfirmed state."]}}, {"leaves_as": "RuCl₄(g)", "its_unpaired_electrons_in_r²SCAN+rVV10": 4, "energy_eV": {"r²SCAN+rVV10": 2.28, "RPBE": 0.86, "rev-vdW-DF2": 2.13}, "methods_on_the_sign": "they agree", "bonds_cut": {"Ru–Cl": 3}, "its_ligands": "It had 4 of its 4 ligands already.", "atoms_tried": 2, "largest_move_of_the_rest_Å": 0.37, "doubts": ["Some of these results are doubtful; see the notes after them."], "with_the_rest_in_its_lowest_known_form": {"about": "Another calculation reached a lower structure of the remaining atoms, by taking RuCl₄ off the surface with added Cl (16 in the cell), in another structure of that surface. Getting there from this one may take several hops, which weren't calculated, or only another order of the spins.", "energy_eV": {"r²SCAN+rVV10": 2.1, "RPBE": 0.32, "rev-vdW-DF2": 2.08}, "doubts": ["Some of these results are doubtful; see the notes after them."], "notes_on_the_results": {"doubts": ["In r²SCAN+rVV10 the program warned of: unconfirmed state.", "In RPBE the program warned of: unconfirmed state.", "In rev-vdW-DF2 the program warned of: unconfirmed state."]}}, "notes_on_the_results": {"doubts": ["It's magnetic in r²SCAN+rVV10 (11.4 μB over all atoms) but hardly or not at all in RPBE, so that may be r²SCAN's known excess of magnetism.", "In r²SCAN+rVV10 the program warned of: unconfirmed state.", "In RPBE the program warned of: unconfirmed state.", "In rev-vdW-DF2 the program warned of: unconfirmed state."]}}], "from_the_starting_surface": [{"leaves_as": "Ru(g)", "its_unpaired_electrons_in_r²SCAN+rVV10": 4, "energy_eV": {"r²SCAN+rVV10": 7.91, "RPBE": 6.92, "rev-vdW-DF2": 8.22}, "methods_on_the_sign": "they agree", "bonds_cut": {"Ru–Ru": 8}, "atoms_tried": 3, "largest_move_of_the_rest_Å": 0.07, "doubts": ["Some of these results are doubtful; see the notes after them."], "notes_on_the_results": {"doubts": ["It's magnetic in r²SCAN+rVV10 (13.0 μB over all atoms) but hardly or not at all in RPBE, so that may be r²SCAN's known excess of magnetism.", "In r²SCAN+rVV10 the program warned of: unconfirmed state.", "In RPBE the program warned of: unconfirmed state.", "In rev-vdW-DF2 the program warned of: unconfirmed state."]}}]}, "the_modified_layer": {"about": "All in r²SCAN+rVV10, as means over each group. For the surface's own atoms, two numbers are the values before and after the modification. Bonds are judged by distance. A back bond joins two of the starting surface's atoms, other than H and terminal groups, and counts as broken once it's 25% longer or another atom has gone into it. ICOHP (more negative for a stronger covalent bond, and not a bond energy) and the bond order ICOBI come from our DFT code's own, still provisional projection, and compare only between bonds of the same elements. Bader's charges are left out where their basins are in doubt. Löwdin's depend on the projection, and show only trends.", "added_atoms": [{"atoms": "5 Cl, bonded to 3 Ru", "height_over_those_Å": 1.81, "Bader_charge_e": -0.42, "Löwdin_charge_e": -0.19, "Cl–Ru": {"length_Å": 2.482, "range_Å": [2.35, 2.81], "ICOHP_eV": -1.86, "ICOBI": 0.26}}, {"atoms": "4 Cl, bonded to 1 Ru", "height_over_those_Å": 0.73, "Bader_charge_e": -0.33, "Löwdin_charge_e": -0.21, "Cl–Ru": {"length_Å": 2.241, "ICOHP_eV": -3.96, "ICOBI": 0.81}}, {"atoms": "4 Cl, bonded to 2 Ru", "height_over_those_Å": 1.25, "Bader_charge_e": -0.4, "Löwdin_charge_e": -0.21, "Cl–Ru": {"length_Å": 2.38, "range_Å": [2.32, 2.42], "ICOHP_eV": -2.56, "ICOBI": 0.41}}, {"atoms": "3 Cl, bonded to 2 Ru, with at least one of those over 0.6 Å above it", "height_over_those_Å": -0.24, "Bader_charge_e": -0.44, "Löwdin_charge_e": -0.23, "Cl–Ru": {"length_Å": 2.369, "range_Å": [2.33, 2.44], "ICOHP_eV": -2.69, "ICOBI": 0.41}}], "lowest_and_highest_added_atom_over_the_starting_top_Å": [0.24, 8.24], "mean_distance_to_the_nearest_like_added_atom_Å": {"Cl": 3.2}, "the_surface's_atoms": [{"atoms": "8 Ru, bonded to 1 Cl of the added atoms", "rise_Å": -0.01, "Bader_charge_e": [-0.02, 0.18], "change_of_Löwdin_charge_e": 0.13, "size_of_the_Hirshfeld_moment_μB": [0.19, 0.17], "back_bonds_an_atom": {"before": 9.8, "kept": 9.0, "broken": 0.8}, "kept_back_bonds": {"to": "Ru", "length_Å": [2.643, 2.646], "ICOHP_eV": [-1.55, -1.55], "ICOBI": [0.336, 0.34]}}, {"atoms": "5 Ru, bonded to 2 Cl of the added atoms", "rise_Å": 0.03, "Bader_charge_e": [-0.04, 0.3], "change_of_Löwdin_charge_e": 0.19, "size_of_the_Hirshfeld_moment_μB": [0.6, 0.13], "back_bonds_an_atom": {"before": 8.4, "kept": 7.6, "broken": 0.8}, "kept_back_bonds": {"to": "Ru", "length_Å": [2.628, 2.64], "ICOHP_eV": [-1.63, -1.54], "ICOBI": [0.375, 0.36]}}, {"atoms": "1 Ru, bonded to 3 Cl of the added atoms", "rise_Å": -0.1, "Bader_charge_e": [-0.03, 0.29], "change_of_Löwdin_charge_e": 0.2, "size_of_the_Hirshfeld_moment_μB": [0, 0.31], "back_bonds_an_atom": {"before": 10.0, "kept": 8.0, "broken": 2.0}, "kept_back_bonds": {"to": "Ru", "length_Å": [2.65, 2.628], "ICOHP_eV": [-1.51, -1.54], "ICOBI": [0.321, 0.353]}}, {"atoms": "2 lifted Ru, bonded to 6 Cl of the added atoms", "rise_Å": 5.03, "Bader_charge_e": [-0.04, 1.34], "change_of_Löwdin_charge_e": 0.79, "size_of_the_Hirshfeld_moment_μB": [0.75, 1.27], "back_bonds_an_atom": {"before": 8.0, "kept": 0.0, "broken": 8.0}}], "broken_back_bonds_in_the_cell": 15, "the_cell's_net_and_summed_absolute_moments_μB": {"before": [-0.0, 13.8], "after": [-2.21, 12.9]}}, "levels_eV": {"work_function_before_and_after": {"r²SCAN+rVV10": [4.86, 6.64], "RPBE": [4.57, 6.49], "rev-vdW-DF2": [5.01, 6.72]}, "its_change": {"r²SCAN+rVV10": 1.78, "RPBE": 1.92, "rev-vdW-DF2": 1.71}}, "other_structures": {"others_that_r²SCAN+rVV10_relaxed_to_within_0.01_to_0.2_eV_a_cell": 0, "some_with_other_sites_or_bonds (which needn't be the next lowest)": [{"r²SCAN+rVV10_energy_above_this_one_eV_a_cell": 0.82, "added_atoms": "4 Cl bonded to 1 Ru; 4 Cl bonded to 2 Ru; 4 Cl bonded to 3 Ru; 3 Cl bonded to 2 Ru, with at least one of those over 0.6 Å above it; 1 Cl bonded to 1 Ru, with at least one of those over 0.6 Å above it. Broken bonds of the surface's own: 15."}, {"r²SCAN+rVV10_energy_above_this_one_eV_a_cell": 1.17, "added_atoms": "8 Cl bonded to 1 Ru; 4 Cl bonded to 3 Ru; 2 Cl bonded to 2 Ru; 2 Cl bonded to 3 Ru, with at least one of those over 0.6 Å above it. Broken bonds of the surface's own: 16."}, {"r²SCAN+rVV10_energy_above_this_one_eV_a_cell": 1.71, "added_atoms": "6 Cl bonded to 1 Ru; 4 Cl bonded to 2 Ru, with at least one of those over 0.6 Å above it; 3 Cl bonded to 3 Ru; 2 Cl bonded to 2 Ru; 1 Cl bonded to 3 Ru, with at least one of those over 0.6 Å above it. Broken bonds of the surface's own: 15."}]}, "structure": {"about": "Relaxed in r²SCAN+rVV10, in Cartesian Å, and without its 32 deepest atoms.", "cell": [[10.788, 0.0, 0.0], [0.0, 8.504, 0.0], [0.0, 0.0, 27.0]], "added": ["Cl 9.45 5.03 17.88", "Cl 0.29 3.15 15.77", "Cl 7.80 3.16 15.77", "Cl 7.84 6.45 15.35", "Cl 0.27 6.44 15.33", "Cl 9.45 0.58 14.22", "Cl 9.44 4.55 13.24", "Cl 7.80 7.25 12.05", "Cl 0.29 7.24 12.05", "Cl 4.04 6.25 11.32", "Cl 9.44 1.86 11.24", "Cl 6.72 4.31 11.13", "Cl 1.37 4.30 11.13", "Cl 2.32 0.88 11.07", "Cl 5.76 0.88 11.07", "Cl 4.05 3.23 9.88"], "others": ["Ru 9.44 4.68 15.68", "Ru 9.44 6.91 13.66", "Ru 10.76 7.35 9.71", "Ru 8.12 7.35 9.71", "Ru 5.43 7.46 9.69", "Ru 2.66 7.46 9.69", "Ru 10.71 3.22 9.68", "Ru 8.17 3.22 9.68", "Ru 9.44 1.04 8.96", "Ru 6.73 5.30 8.94", "Ru 1.36 5.30 8.93", "Ru 4.05 5.38 8.91", "Ru 6.74 1.04 8.90", "Ru 1.35 1.04 8.89", "Ru 9.44 5.33 8.89", "Ru 4.05 1.05 8.86", "Ru 6.75 7.42 7.46", "Ru 1.34 7.43 7.46", "Ru 9.44 7.45 7.42", "Ru 1.33 3.18 7.39", "Ru 6.76 3.18 7.39", "Ru 4.05 7.45 7.39", "Ru 9.44 3.18 7.39", "Ru 4.05 3.21 7.34", "Ru 5.41 5.32 6.67", "Ru 2.69 5.32 6.67", "Ru 2.69 1.07 6.66", "Ru 5.40 1.07 6.66", "Ru 8.10 1.05 6.66", "Ru 10.78 1.05 6.66", "Ru 0.00 5.31 6.64", "Ru 8.09 5.31 6.64"]}, "notes_on_the_results": {"doubts": ["In RPBE the program warned of: unconfirmed state.", "In rev-vdW-DF2 the program warned of: unconfirmed state.", "Of the starting surface: It's magnetic in r²SCAN+rVV10 (13.8 μB over all atoms) but hardly or not at all in RPBE, so that may be r²SCAN's known excess of magnetism."]}, "run_times": ["r²SCAN+rVV10 relaxation of the starting surface in our DFT code, with other functionals' single points (64 atoms): 5,924 s on 16 vCPUs (AMD EPYC).", "r²SCAN+rVV10 relaxations of a gas in our DFT code, with other functionals' single points, 7 runs (1 to 5 atoms): 29 to 2,336 s each on 8 vCPUs (AMD EPYC).", "relaxations with the treatment undone, on the learned potential PET-MAD-S (1.6): 34 s on 32 vCPUs (Intel Xeon 6975P-C).", "r²SCAN+rVV10 relaxations of the surfaces that products leave behind, in our DFT code, with other functionals' single points, 2 runs (63 to 75 atoms): 2,002 to 20,948 s each on 32 vCPUs (AMD EPYC, Intel Xeon Platinum 8488C).", "basin hopping on the learned potentials PET-MAD-XS and PET-MAD-S (1.6), 3 runs (80 atoms): 1,409 to 1,676 s each on 16 vCPUs (AMD EPYC).", "random changes to structures, with no calculation, 2 runs: 4 to 7 s each on 4 vCPUs (Intel Xeon).", "relaxations with a learned potential, and not DFT, 5 runs (80 atoms): 1 to 29 s each on one shared H100.", "r²SCAN+rVV10 relaxations of a coverage's candidates in our DFT code, with other functionals' single points, 3 runs (80 atoms): 4,886 to 19,069 s each on 32 vCPUs (AMD EPYC, Intel Xeon)."]}